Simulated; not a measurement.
{"material": "ZrO2 with Al on 12.5% of the cation sites and Ta on 12.5% of the cation sites, stress-free", "wanted": "its permittivity, stiffness and piezoelectric constants", "series": ["Fluorite oxides with 4 Al on cation sites and 4 Ta on cation sites, in a cell of 32 formula units, stress-free: the host changes", "ZrO2 with n Al on cation sites and n Ta on cation sites, in a cell of 32 formula units, stress-free: the number n changes", "ZrO2 with 4 X on cation sites and 4 Ta on cation sites, in a cell of 32 formula units, stress-free: the element X changes"], "method": "Plane-wave PAW DFT in our DFT code, at 0 K, in a neutral periodic cell of 32 formula units, Zr24Al4Ta4O64, with a smooth cutoff centred at 570 eV (510 in HSE06). Structures were searched with the learned potential PET-MAD, and relaxed on the forces of r²SCAN+rVV10. The cations are in one fixed quasi-random arrangement. The search for the tetragonal phase leans against forms in which Hf and Zr lose their eighth bond, so such a form can lie lower. The cell's edges are relaxed and its angles held, but for the monoclinic one. Values in r²SCAN, PBEsol, LDA and HSE06 are each relaxed again in that functional, on its own lattice. Gaps are between the last filled and the first empty level on four k-points that include Γ, after a search for lower electronic states. Optical permittivities and Born charges are by perturbation theory, on k-points that our DFT code refines. The ions' harmonic response, the stiffness and the Berry phases are by finite differences on the k-point (¼, ¼, ¼), and in HSE06 on those four points.", "definitions": "Permittivities are relative and at fixed strain, stiffnesses are at fixed field, and piezoelectric constants are the proper ones. All are those of one domain, with no part from moving walls, hopping defects or a change of phase. Axes 1, 2 and 3 are x, y and z, which lie along or near each cell's a, b and c. In the polar phase a is the long axis, and c points along the polarisation as counted from the fluorite structure. The tetragonal phase has a cell like the fluorite's, and its fourfold axis is that of its largest shift, which is usually a. d33f is along c, with the plane across it clamped. A mean is a third of the trace. The effective polar frequency is that at which one vibration with all the Born charges' strength would give the ions' part of the permittivity. The shifts are means along axis 3, for a field or a strain along it, and linearity is tested only there. Coordinations are Hoppe's effective ones.", "known_errors": ["Mean errors of r²SCAN+rVV10 against measurements at room temperature, with marks that were set beforehand: monoclinic and polar fluorites' static permittivity, 17% on 4 values (mark 25%); bulk yttria-stabilised zirconia's static permittivity, 21% on 4 values (mark 20%) and 44% on 1 change with doping, which misses; doped tetragonal and cubic films' static permittivity, 41% on 6 values (mark 25%), which misses; yttria-stabilised zirconia's optical permittivity, 9% on 1 value (mark 10%).", "For HfO2 and its alloys alone, the sizes were off by these amounts: static permittivity −31 to +145% (8 values).", "For ZrO2 and its alloys alone, the sizes were off by these amounts: static permittivity −11 to +27% (6 values); optical permittivity +9% (1 value).", "Laboratories differ by up to about half on these permittivities. Stiffnesses, piezoelectric constants, strained films and uncompensated vacancies weren't checked against measurements.", "Against denser k-meshes, in one or two doped cells, the semilocal permittivities, stiffnesses and e33 moved by 0.2% at most, and the shears' e by under 2%, but the one k-point splits tetragonal HfO2's two equal principal values by up to 6%.", "In 16 polar cells VASP, along our DFT code's patterns of shifts, differed on average by 2.9% in the ions' part of ε33, 3.7% in e33 and 0.6% in C33.", "In 3 doped hafnias, the standard deviation between two or three quasi-random arrangements was 0 to 2% in the monoclinic phase's mean static permittivity, 1 to 5% in the polar one's, 18 to 39% in the tetragonal one's and 7 to 43% in e33.", "In 5 doped zirconias, the standard deviation between two or three quasi-random arrangements was 0 to 1% in the monoclinic phase's mean static permittivity, 1 to 10% in the polar one's, 2 to 7% in the tetragonal one's and 3 to 32% in e33."], "doubts": ["Some of these results are doubtful; see the notes after them."], "phases": {"polar orthorhombic (Pca2₁)": {"mean_static_permittivity": {"r²SCAN+rVV10": 26.6, "r²SCAN": 29.5, "PBEsol": 27.3, "LDA": 26.3}, "static_permittivity_11_22_33": {"r²SCAN+rVV10": [19.6, 29.2, 31.0], "r²SCAN": [20.0, 33.6, 35.1], "PBEsol": [20.8, 30.0, 31.0], "LDA": [20.6, 28.4, 29.9]}, "mean_optical_permittivity": {"r²SCAN+rVV10": 4.9, "r²SCAN": 4.86, "PBEsol": 5.35, "LDA": 5.39}, "e33_C_per_m2": {"r²SCAN+rVV10": -1.84, "r²SCAN": -2.15, "PBEsol": -1.8, "LDA": -1.58}, "e31_C_per_m2": {"r²SCAN+rVV10": -3.06, "r²SCAN": -4.0, "PBEsol": -2.9, "LDA": -2.06}, "e32_C_per_m2": {"r²SCAN+rVV10": -2.1, "r²SCAN": -2.41, "PBEsol": -2.03, "LDA": -1.73}, "e15_C_per_m2": {"r²SCAN+rVV10": -0.5, "r²SCAN": -0.65, "PBEsol": -0.47, "LDA": -0.19}, "e24_C_per_m2": {"r²SCAN+rVV10": 0.72, "r²SCAN": 0.68, "PBEsol": 0.7, "LDA": 1.26}, "d33_pm_per_V": {"r²SCAN+rVV10": -3.1, "r²SCAN": -4.2, "PBEsol": -3.6, "LDA": -2.1}, "d31_pm_per_V": {"r²SCAN+rVV10": -11.6, "r²SCAN": -21.3, "PBEsol": -11.5, "LDA": -4.8}, "d32_pm_per_V": {"r²SCAN+rVV10": -1.9, "r²SCAN": -1.1, "PBEsol": -2.0, "LDA": -2.2}, "d15_pm_per_V": {"r²SCAN+rVV10": -10.5, "r²SCAN": -20.6, "PBEsol": -10.1, "LDA": -2.5}, "d24_pm_per_V": {"r²SCAN+rVV10": 8.6, "r²SCAN": 6.5, "PBEsol": 8.5, "LDA": 20.7}, "d33f_pm_per_V": {"r²SCAN+rVV10": -5.39, "r²SCAN": -6.3, "PBEsol": -5.74, "LDA": -4.08}, "C11_C22_C33_GPa": {"r²SCAN+rVV10": [243, 360, 351], "r²SCAN": [186, 350, 340], "PBEsol": [239, 345, 332], "LDA": [318, 363, 364]}, "C23_C13_C12_GPa": {"r²SCAN+rVV10": [122, 59, 95], "r²SCAN": [118, 37, 76], "PBEsol": [113, 56, 91], "LDA": [126, 90, 122]}, "C44_C55_C66_GPa": {"r²SCAN+rVV10": [72, 50, 89], "r²SCAN": [70, 34, 77], "PBEsol": [67, 48, 88], "LDA": [60, 65, 103]}, "Hill_bulk_and_shear_moduli_GPa": {"r²SCAN+rVV10": [160, 82], "r²SCAN": [136, 70], "PBEsol": [151, 78], "LDA": [189, 88]}, "gap_eV": {"r²SCAN+rVV10": 4.07, "r²SCAN": 4.12, "PBEsol": 3.57, "LDA": 3.49}, "lattice_constants_A": {"r²SCAN+rVV10": [5.304, 4.975, 5.04], "r²SCAN": [5.34, 4.984, 5.056], "PBEsol": [5.285, 4.97, 5.029], "LDA": [5.206, 4.936, 4.979]}, "no_value": {"HSE06": "It relaxed to a structure nearer to the Pbcn phase. It ended 0.11 Å rms from the pure Pbcn phase, with 0 atoms over 0.7 Å from its sites, and 1% of the way to the monoclinic phase."}, "what_explains_them_in_r²SCAN+rVV10": {"volume_per_cation_site_A3": 33.25, "density_g_per_cm3": 6.313, "by_element": {"Al": {"coordination": 5.4, "bond_A": 1.929, "bader_charge_e": 2.6, "mean_born_charge_e": 3.4, "shift_against_O_pm_per_MV_per_cm": 0.64, "shift_against_O_pm_per_percent_of_strain": -0.7}, "Zr": {"coordination": 6.3, "bond_A": 2.124, "bader_charge_e": 2.69, "mean_born_charge_e": 5.34, "shift_against_O_pm_per_MV_per_cm": 1.19, "shift_against_O_pm_per_percent_of_strain": -1.3}, "Ta": {"coordination": 6.0, "bond_A": 2.013, "bader_charge_e": 3.03, "mean_born_charge_e": 6.19, "shift_against_O_pm_per_MV_per_cm": 0.88, "shift_against_O_pm_per_percent_of_strain": -1.53}, "O": {"coordination": 3.0, "bond_A": 2.079, "bader_charge_e": -1.36, "mean_born_charge_e": -2.6}}, "largest_shear_stress_that_the_held_shape_leaves_GPa": 1.0, "anions'_mean_polar_shift_A": 0.209, "effective_polar_frequency_per_cm": 293, "ions'_part_of_the_permittivity_33": {"linear": 26.1, "between fields of ±1 MV/cm": 26.2}, "with_the_ions_clamped": {"e33_C_per_m2": 0.53, "C33_GPa": 446}, "ions'_part_of_e33_C_per_m2": {"linear": -2.37, "between strains of ±0.5%": -2.37}}}, "tetragonal (P4₂/nmc)": {"mean_static_permittivity": {"r²SCAN+rVV10": 41.9, "PBEsol": 50.5, "LDA": 41.2}, "static_permittivity's_principal_values": {"r²SCAN+rVV10": [19.3, 46.2, 60.3], "PBEsol": [21.0, 61.1, 69.5], "LDA": [21.9, 48.1, 53.5]}, "mean_optical_permittivity": {"r²SCAN+rVV10": 4.91, "PBEsol": 5.37, "LDA": 5.38}, "gap_eV": {"r²SCAN+rVV10": 4.21, "PBEsol": 3.73, "LDA": 3.61}, "lattice_constants_A": {"r²SCAN+rVV10": [5.252, 5.038, 5.007], "PBEsol": [5.226, 5.033, 5.0], "LDA": [5.147, 4.997, 4.963]}, "share_of_Hf_and_Zr_with_eight_bonds_of_those_that_vacancies_allow": {"r²SCAN+rVV10": 0.5, "PBEsol": 0.5, "LDA": 0.67}, "no_value": {"r²SCAN+rVV10": "It's unstable against some strain, so nothing that rests on its stiffness is given.", "r²SCAN": "It relaxed to a structure nearer to the Pbcn phase. It ended 0.34 Å rms from the pure Pbcn phase, with 1 atom over 0.7 Å from its sites, and 48% of the way to the polar phase.", "HSE06": "It relaxed to a structure nearer to the Pbcn phase. It ended 0.31 Å rms from the pure Pbcn phase, with 1 atom over 0.7 Å from its sites, and 40% of the way to the polar phase."}, "what_explains_them_in_r²SCAN+rVV10": {"volume_per_cation_site_A3": 33.12, "density_g_per_cm3": 6.337, "by_element": {"Al": {"coordination": 4.6, "bond_A": 1.862, "bader_charge_e": 2.59, "mean_born_charge_e": 3.4, "shift_against_O_pm_per_MV_per_cm": 1.71}, "Zr": {"coordination": 6.3, "bond_A": 2.126, "bader_charge_e": 2.69, "mean_born_charge_e": 5.34, "shift_against_O_pm_per_MV_per_cm": 2.52}, "Ta": {"coordination": 5.8, "bond_A": 2.001, "bader_charge_e": 3.03, "mean_born_charge_e": 6.26, "shift_against_O_pm_per_MV_per_cm": 1.58}, "O": {"coordination": 2.9, "bond_A": 2.067, "bader_charge_e": -1.36, "mean_born_charge_e": -2.61}}, "largest_shear_stress_that_the_held_shape_leaves_GPa": 1.2, "anions'_mean_tetragonal_shift_along_a_b_c_A": [0.37, 0.01, 0.02], "effective_polar_frequency_per_cm": 225, "ions'_part_of_the_permittivity_33": {"linear": 52.7, "between fields of ±1 MV/cm": 53.2}}}, "monoclinic (P2₁/c)": {"mean_static_permittivity": {"r²SCAN+rVV10": 20.3, "r²SCAN": 21.0, "PBEsol": 21.1, "LDA": 19.9, "HSE06": 20.0}, "static_permittivity's_principal_values": {"r²SCAN+rVV10": [16.9, 21.1, 23.0], "r²SCAN": [17.7, 21.6, 23.9], "PBEsol": [17.6, 21.9, 23.8], "LDA": [16.5, 20.8, 22.3], "HSE06": [16.9, 20.6, 22.5]}, "mean_optical_permittivity": {"r²SCAN+rVV10": 4.8, "r²SCAN": 4.78, "PBEsol": 5.23, "LDA": 5.23, "HSE06": 4.46}, "Hill_bulk_and_shear_moduli_GPa": {"r²SCAN+rVV10": [203, 86]}, "gap_eV": {"r²SCAN+rVV10": 3.83, "r²SCAN": 3.89, "PBEsol": 3.29, "LDA": 3.24, "HSE06": 5.05}, "lattice_constants_A": {"r²SCAN+rVV10": [5.305, 5.07, 5.094], "r²SCAN": [5.328, 5.086, 5.1], "PBEsol": [5.285, 5.062, 5.098], "LDA": [5.231, 5.021, 5.069], "HSE06": [5.311, 5.08, 5.087]}, "what_explains_them_in_r²SCAN+rVV10": {"angles_deg": [90.0, 90.0, 98.3], "volume_per_cation_site_A3": 33.9, "density_g_per_cm3": 6.192, "by_element": {"Al": {"coordination": 5.2, "bond_A": 1.926, "bader_charge_e": 2.6, "mean_born_charge_e": 3.45, "shift_against_O_pm_per_MV_per_cm": 0.8}, "Zr": {"coordination": 6.5, "bond_A": 2.127, "bader_charge_e": 2.68, "mean_born_charge_e": 5.27, "shift_against_O_pm_per_MV_per_cm": 0.59}, "Ta": {"coordination": 6.3, "bond_A": 2.028, "bader_charge_e": 3.03, "mean_born_charge_e": 6.21, "shift_against_O_pm_per_MV_per_cm": 0.5}, "O": {"coordination": 3.2, "bond_A": 2.09, "bader_charge_e": -1.36, "mean_born_charge_e": -2.58}}, "largest_shear_stress_that_the_held_shape_leaves_GPa": 0.9, "effective_polar_frequency_per_cm": 343, "ions'_part_of_the_permittivity_33": {"linear": 16.2, "between fields of ±1 MV/cm": 16.2}}}}, "changes": {"from": "ZrO2, stress-free", "the polar phase's mean static permittivity": {"r²SCAN+rVV10": 1.6, "r²SCAN": 3.7, "PBEsol": 0.9, "LDA": 1.8, "methods_agree_on_the_sign": "yes"}, "the polar phase's e33, in C/m²": {"r²SCAN+rVV10": -0.18, "r²SCAN": -0.67, "PBEsol": -0.24, "LDA": 0.2, "methods_agree_on_the_sign": "no"}, "the polar phase's d33 with its plane clamped, in pm/V": {"r²SCAN+rVV10": -0.96, "r²SCAN": -2.4, "PBEsol": -1.45, "LDA": 0.68, "methods_agree_on_the_sign": "no"}, "the tetragonal phase's mean static permittivity": {"r²SCAN+rVV10": -6.8, "PBEsol": -1.0, "LDA": 1.0, "methods_agree_on_the_sign": "no"}, "the monoclinic phase's mean static permittivity": {"r²SCAN+rVV10": 0.5, "r²SCAN": 0.9, "PBEsol": 0.5, "LDA": 0.4, "HSE06": 0.8, "methods_agree_on_the_sign": "yes"}}, "r²SCAN+rVV10_structure_of_the_polar_phase": {"cell_A": [[10.609, 0.0, 0.0], [0.0, 9.95, 0.0], [0.0, 0.0, 10.08]], "fractional_positions": {"Al": "0.9649 0.9980 0.9938; 0.5315 0.7421 0.7225; 0.4722 0.5061 0.4844; 0.1917 0.2260 0.0031", "Zr": "0.9868 0.9898 0.5064; 0.0116 0.7634 0.7578; 0.0158 0.7630 0.2493; 0.9831 0.4931 0.9972; 0.9935 0.4946 0.5038; 0.0146 0.2498 0.7600; 0.0204 0.2504 0.2525; 0.7558 0.9876 0.7527; 0.7694 0.9913 0.2483; 0.7268 0.7578 0.9956; 0.7331 0.7484 0.4976; 0.7714 0.4944 0.2528; 0.7338 0.2552 0.0084; 0.7421 0.2550 0.5004; 0.4862 0.9977 0.9901; 0.4868 0.9844 0.5108; 0.5133 0.7610 0.2518; 0.4854 0.4949 0.9973; 0.5169 0.2631 0.7477; 0.2642 0.9955 0.7570; 0.2698 0.0057 0.2407; 0.2337 0.7602 0.0059; 0.2385 0.7628 0.5038; 0.2406 0.2602 0.5088", "Ta": "0.7681 0.4890 0.7494; 0.5188 0.2660 0.2598; 0.2897 0.5067 0.7423; 0.2691 0.4865 0.2485", "O": "0.8509 0.8552 0.8738; 0.8864 0.8530 0.6265; 0.8625 0.8559 0.3748; 0.9013 0.8700 0.1206; 0.9295 0.5868 0.8191; 0.8176 0.5849 0.5806; 0.9330 0.5963 0.3313; 0.8155 0.5949 0.0739; 0.8507 0.3597 0.8726; 0.9006 0.3608 0.6299; 0.8666 0.3589 0.3779; 0.8969 0.3586 0.1264; 0.9262 0.0888 0.8354; 0.8214 0.0926 0.5844; 0.9279 0.0957 0.3366; 0.8207 0.0928 0.0747; 0.5946 0.8711 0.8653; 0.6354 0.8756 0.6252; 0.6143 0.8981 0.3742; 0.6424 0.8949 0.1203; 0.6820 0.6452 0.8092; 0.5649 0.6407 0.5641; 0.6821 0.6596 0.3176; 0.5637 0.6580 0.0732; 0.6142 0.3963 0.8783; 0.6631 0.3765 0.6418; 0.5975 0.3939 0.3922; 0.6444 0.3917 0.1356; 0.6705 0.1444 0.8440; 0.5777 0.1487 0.5808; 0.6835 0.1694 0.3172; 0.5636 0.1633 0.0899; 0.3427 0.8761 0.8908; 0.3945 0.8449 0.6371; 0.3643 0.8658 0.3777; 0.3977 0.8688 0.1267; 0.4346 0.6147 0.8130; 0.3218 0.5891 0.5688; 0.4288 0.5923 0.3261; 0.3155 0.5894 0.0845; 0.3604 0.3754 0.8649; 0.4094 0.3747 0.6146; 0.3587 0.3621 0.3724; 0.4117 0.3743 0.1429; 0.4312 0.0991 0.8199; 0.3252 0.0932 0.5784; 0.4380 0.1109 0.3300; 0.3131 0.1132 0.0731; 0.0907 0.8867 0.8997; 0.1372 0.8920 0.6370; 0.1113 0.8849 0.3867; 0.1568 0.8736 0.1467; 0.1824 0.6400 0.8240; 0.0720 0.6599 0.5775; 0.1881 0.6423 0.3248; 0.0694 0.6475 0.0794; 0.0993 0.3636 0.9052; 0.1556 0.3962 0.6463; 0.1188 0.3940 0.3803; 0.1675 0.3620 0.1385; 0.1804 0.1521 0.8366; 0.0747 0.1574 0.5827; 0.1799 0.1523 0.3402; 0.0625 0.1299 0.0818"}}, "notes_on_the_results": {"doubts": ["The polar phase's softest strain has a modulus of 45 GPa in r²SCAN+rVV10, 30 GPa in r²SCAN, 41 GPa in PBEsol and 59 GPa in LDA, so the constants d that involve it are uncertain.", "In every method the tetragonal cell has distorted with the cell's own period, and only 50 to 67% of the Hf and Zr that could have eight bonds keep them. That can halve its permittivity.", "In r²SCAN+rVV10 the tetragonal cell would deform if it were wholly free, so its permittivity is only that of a held cell. The other methods weren't tested for that."]}, "run_times": ["one phase's search with PET-MAD, and its r²SCAN+rVV10 relaxations in our DFT code, 6 runs (96 atoms): 176 to 1,876 s each on 8 vCPUs (AMD EPYC).", "r²SCAN+rVV10 relaxations and responses to fields and strains, for 3 phases, in our DFT code (96 atoms): 3,945 s on 16 vCPUs (AMD EPYC).", "the phases relaxed again in r²SCAN, in our DFT code, with steps from PET-MAD (96 atoms): 331 s on 8 vCPUs (AMD EPYC).", "r²SCAN relaxations and responses to fields and strains, for 2 phases, in our DFT code (96 atoms): 1,382 s on 16 vCPUs (AMD EPYC).", "the phases relaxed again in PBEsol, in our DFT code, with steps from PET-MAD (96 atoms): 186 s on 8 vCPUs (AMD EPYC).", "PBEsol relaxations and responses to fields and strains, for 3 phases, in our DFT code (96 atoms): 1,623 s on 16 vCPUs (AMD EPYC).", "the phases relaxed again in LDA, in our DFT code, with steps from PET-MAD (96 atoms): 266 s on 8 vCPUs (AMD EPYC).", "LDA relaxations and responses to fields and strains, for 3 phases, in our DFT code (96 atoms): 1,348 s on 16 vCPUs (AMD EPYC).", "HSE06 relaxations and responses to fields and strains, for 3 phases, in our DFT code (96 atoms): 429 s on one H200."]}